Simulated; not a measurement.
{"formula": "ScO(OH)", "space_group": "Pnma", "property": "spin–orbit splittings at the band edges", "method": {"name": "r²SCAN with spin–orbit coupling", "program": "dft", "known_error": "In our tests on 11 semiconductors with no atom heavier than tellurium, r²SCAN's split-off energies were typically 5% under the measured ones (in Carrier and Wei, arXiv:cond-mat/0403409), while its gaps are usually too narrow, and its spin splittings have had only one test against measurement (Sakano et al., arXiv:1205.3005)."}, "notes": ["The bands, and so the gap, were made self-consistent with spin–orbit coupling, with no atom moved.", "The crystal has an inversion, which with time reversal keeps every level twofold, so no band's spins are split.", "Coordinates of k are in the reciprocal axes of the conventional cell.", "The remaining notes are on the crystal's structure and ground state.", "The gap in r²SCAN is typically 20 to 30% too narrow, by our tests."], "structure": {"cell": {"a": 10.304, "b": 3.213, "c": 4.781}, "sites": [["Sc", "4c", 0.1456, 0.25, 0.0681], ["O", "4c", 0.3046, 0.25, 0.8108], ["O", "4c", 0.4416, 0.25, 0.3084], ["H", "4c", 0.4111, 0.25, 0.1138]], "relaxed_in": "r²SCAN", "starting_structure": "a calculated one from the Materials Project"}, "values": {"r²SCAN_gap_without_the_coupling_eV": 5.22, "r²SCAN_gap_with_the_coupling_eV": 5.22, "valence_top_at": "near k = (0, 0, 0.04)", "conduction_bottom_at": "near k = (0, 0.48, 0)", "valence_spin_splitting_meV": 0, "valence_spin_splitting_coefficient_α_eV_Å": 0, "conduction_spin_splitting_meV": 0, "conduction_spin_splitting_coefficient_α_eV_Å": 0}, "ground_state": {"method": "r²SCAN", "program": "dft", "energy_above_hull_meV_per_atom": 0, "magnetic_order": "none"}, "notes_on_the_results": {"notes": ["Without the coupling, neither edge is a threefold level that lies clear of the other bands, so no split-off energy is given."]}, "run_times": {"this_property": ["r²SCAN+SOC single point with band energies (16 atoms, 64 k-points, with a search for the band edges over many further k-points): 6 s on 16 vCPUs (AMD EPYC)."]}}